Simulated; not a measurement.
{"formula": "BiMn2O5", "space_group": "Pbam", "property": "the electronic and static permittivities, Born charges and optical vibrations at Γ", "method": {"name": "the dielectric response, starting from the crystal as relaxed in revPBE", "program": "our DFT code", "run_in": "revPBE", "as_run": ["Our DFT code calculated the response to a field and the vibrations at Γ by perturbation theory in revPBE, for the relaxed crystal, in its magnetic order and averaged over that order's domains."], "by_quantity": ["birefringence: revPBE, of the electrons alone, at long wavelengths; in size", "refractive index: revPBE, of the electrons alone, at long wavelengths"], "in_general": "Perturbation theory gives the electronic permittivity and, except in most magnets, the Born charges. Where it can't take the ground state's functional, another stands in. Harmonic vibrations give the ions' part. Against measurements, r²SCAN's electronic permittivity was typically 5% off (HSE06's 2%), at worst 31% high or 66% low, and the top frequency 3%. Across 120 crystals, r²SCAN's static permittivity was typically 4% off below 20, and 21% above. Our DFT code gives the electrons' response and force constants. A repeat uses VASP. Our own scripts take slopes where runs give only forces or Berry phases, impose symmetry and sum rules, find the modes, and apply Gonze and Lee's formulas."}, "notes": ["Our DFT code calculated the response to a field and the vibrations at Γ by perturbation theory in revPBE, for the relaxed crystal, in its magnetic order and averaged over that order's domains."], "caution": "Some of these results are doubtful; see the notes after them.", "values": {"electronic_permittivity": 9.19, "static_permittivity": 32.2, "refractive_index": 3.031, "birefringence": 0.223, "lowest_optical_vibration_at_Γ_in_cm⁻¹": 61, "highest_vibration_at_Γ_without_the_longitudinal_shift_in_cm⁻¹": 613, "highest_vibration_at_Γ_with_the_longitudinal_shift_in_cm⁻¹": 622}, "structure": {"cell": {"a": 7.704, "b": 8.651, "c": 5.811}, "sites": [["Bi", "4g", 0.161, 0.3331, 0], ["Mn", "4e", 0, 0, 0.2615], ["Mn", "4h", 0.0964, 0.6474, 0.5], ["O", "4f", 0, 0.5, 0.2866], ["O", "4g", 0.1525, 0.0546, 0], ["O", "4h", 0.1448, 0.0721, 0.5], ["O", "8i", 0.1101, 0.7985, 0.2549]], "relaxed_in": "revPBE", "starting_structure": "a measured one from the Crystallography Open Database"}, "notes_on_the_results": {"notes": ["Electronic permittivity ε∞, with the ions held: 8.34 along a, 9.67 along b and 9.55 along c, with a mean of 9.19. Well below the gap and above the vibrations, the mean gives a refractive index of 3.031, and the birefringence is 0.223. In revPBE, whose gaps are usually too narrow, the least direct gap is only 1.07 eV, and spin–orbit coupling is left out, so the index and the figures that follow from it may be far off.", "Born charges in e, as means over directions, with their range over an element's sites: Bi +5.06, Mn +3.44 to +4.40, O −2.81 to −2.15.", "Static permittivity, with the ions free and the cell held: 31.4 along a, 37.9 along b and 27.2 along c, with a mean of 32.2. Of the 23.0 that the ions add to the mean, 3.87 comes from the vibration at 89 cm⁻¹ (kinetic energy 48% Bi, 31% Mn and 21% O), 3.55 from that at 71 cm⁻¹ (73% Bi and 18% Mn) and 2.69 from that at 359 cm⁻¹ (73% O and 27% Mn). The lowest vibration that adds 0.1 or more is at 61 cm⁻¹ (71% Bi, 14% Mn and 14% O), and adds 1.65. The polar vibrations' mean frequency, weighted by what each adds and taken over inverse squares, is 108 cm⁻¹.", "Optical vibrations at Γ, without the longitudinal shift, run from 61 to 613 cm⁻¹, and number 93. The lowest one's kinetic energy is 71% Bi, 14% Mn and 14% O, and the highest one's 83% O and 17% Mn. With the field that a long polar wave brings, the highest frequency in any direction is 622 cm⁻¹, and that vibration's kinetic energy is 74% O and 26% Mn."], "on_the_method": {"caveats": ["In revPBE, whose gaps are usually too narrow, the least direct gap is only 1.07 eV, and spin–orbit coupling is left out, so the index and the figures that follow from it may be far off."]}}, "run_times": {"this_calculation": ["Our DFT code, revPBE DFPT Γ-point phonons, permittivity and Born charges with their ground state (64 atoms, 36 k-points, 96-point k-mesh for the field's response in a reduced basis, spin-polarised): 4.3 h on 32 vCPUs (AMD EPYC)."]}}